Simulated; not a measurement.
{"formula": "EuCuScS3", "space_group": "Cmcm", "property": "orbital make-up of the electronic states", "method": {"name": "r²SCAN, with Löwdin's projections of the states", "program": "our DFT code", "known_error": "In our tests on 61 crystals, our DFT code and VASP agreed within 0.05 eV on a centre and 1 point on a share nine times in ten, but another choice of orbitals often changes a share by 10 to 60% of itself, and typically moves a centre by 0.1 eV, or by 0.3 for an early metal's d and 0.7 for a metal's p."}, "notes": ["Our DFT code projects the states on free atoms' orbitals, made orthogonal by Löwdin's method, and our own script averages over energy, so counts and shares are approximate.", "A shell's centre is the mean energy of the middle 80% of its filled states, over all its element's atoms, and its marks are the means around their 10% and 90% points. Its count includes its share of the bonds, so a formally empty shell has one too.", "The shares of the highest filled and the lowest empty state are means over any states that are degenerate with them. Those within 0.3 eV can differ, since a flatter band nearby can outweigh that state.", "The rest of the states lies in shells that aren't named, such as most elements' outer s, or in no orbital, as between the atoms. Most metals' empty p shells aren't projected on, so their neighbours' counts and shares take in part of that weight.", "The d shells of Eu and Sc are wide enough to take in part of the neighbours' states, so their weight in the filled states can be too high.", "These states are calculated without spin–orbit coupling, which would split Eu 4f.", "The remaining notes are on the crystal's structure and ground state.", "r²SCAN can make the volume of a compound of divalent Eu 5% too small.", "r²SCAN puts europium's filled 4f states too high, so the real gap may be much wider than r²SCAN's.", "r²SCAN can choose the wrong magnetic order, or give one to a crystal that really has none."], "caution": "The crystal's structure or ground state is in some doubt; see the notes after the results.", "structure": {"cell": {"a": 3.804, "b": 12.679, "c": 9.71}, "sites": [["Eu", "4c", 0, 0.2503, 0.25], ["Cu", "4c", 0, 0.5273, 0.25], ["Sc", "4a", 0, 0, 0], ["S", "4c", 0, 0.9239, 0.25], ["S", "8f", 0, 0.3653, 0.5607]], "relaxed_in": "r²SCAN", "starting_structure": "a calculated one from the Open Quantum Materials Database"}, "values": {"filled_shells": {"Eu 5d": {"electrons_per_atom": 1.4, "centre_eV": null, "lower_mark_eV": null, "upper_mark_eV": -2.1}, "Eu 4f": {"electrons_per_atom": 6.9, "centre_eV": -0.09, "lower_mark_eV": -0.2, "upper_mark_eV": 0.0}, "Cu 3d": {"electrons_per_atom": 9.7, "centre_eV": -3.31, "lower_mark_eV": -5.1, "upper_mark_eV": -1.9}, "Sc 3d": {"electrons_per_atom": 1.7, "centre_eV": null, "lower_mark_eV": null, "upper_mark_eV": -1.7}, "S 3p": {"electrons_per_atom": 4.8, "centre_eV": -4.32, "lower_mark_eV": -6.0, "upper_mark_eV": -2.1}}, "shares_within_0.3_eV_of_the_valence_band_top_percent": {"Eu 4f": 97, "Sc 3d": 1, "S 3p": 1, "Eu 5d": 1}, "shares_within_0.3_eV_of_the_conduction_band_bottom_percent": {"Sc 3d": 46, "Eu 4f": 19, "Eu 5d": 18, "S 3p": 8, "Cu 3d": 4, "the rest": 5}, "shares_of_the_highest_filled_state_percent": {"Eu 4f": 95, "S 3p": 3, "Cu 3d": 1}, "shares_of_the_lowest_empty_state_percent": {"Eu 4f": 41, "Sc 3d": 29, "Eu 5d": 14, "S 3p": 7, "Cu 3d": 5, "the rest": 4}}, "ground_state": {"method": "r²SCAN", "program": "our DFT code", "energy_above_hull_meV_per_atom": 0, "magnetic_order": "antiferromagnetic", "kind_of_order_is_decided_in_this_method": false}, "notes_on_the_results": {"notes": ["Part of Eu 5d lies far down, among the s bands, which pull its lower mark down to −14.0 eV, and can pull its centre too, which comes out at −5.98 eV, so neither is given as a value.", "Part of Sc 3d lies far down, among the s bands, which pull its lower mark down to −10.2 eV, and can pull its centre too, which comes out at −4.18 eV, so neither is given as a value.", "Energies are from the valence-band top, and states are counted down to −12 eV, or −17 for Eu 5d, Sc 3d and S 3p. A shell may have gaps between its marks, so its centre is a mean and needn't be a level. Weight in a distant band can pull a mark far out, and the centre too.", "The remaining notes are on the crystal's structure and ground state.", "The magnetic order is undecided, since the lowest states are too close to rank with confidence."]}, "run_times": {"this_property": ["Our DFT code, r²SCAN single point with density of states (12 atoms, 192 k-points, 1,350-point k-mesh for the density of states, spin-polarised): 3.1 min on 16 vCPUs (Intel Xeon)."]}}